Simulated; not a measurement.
{"formula": "Hf3CrB7", "space_group": "Cmcm", "property": "altermagnetism and spin splitting", "method": {"name": "r²SCAN", "program": "dft", "known_error": "Its classing of a given order agreed with a second analysis for all 137 antiferromagnets in our tests, so it is as sure as the calculated order and structure."}, "notes": ["The values leave out spin–orbit coupling.", "The remaining notes are on the crystal's structure and ground state.", "r²SCAN puts the magnetic metals Cr, Fe and Co too low in energy beside many of their compounds, so one that has been made can seem unstable, most of all where that element is among its competing phases.", "r²SCAN can give a metal moments that are too large, or that the real one lacks, and can choose the wrong order."], "structure": {"cell": {"a": 3.26, "b": 14.777, "c": 8.944}, "sites": [["Hf", "4c", 0, 0.2471, 0.25], ["Hf", "8f", 0, 0.1069, 0.555], ["Cr", "4c", 0, 0.0479, 0.25], ["B", "4c", 0, 0.4422, 0.25], ["B", "8f", 0, 0.2732, 0.5322], ["B", "8f", 0, 0.3675, 0.6518], ["B", "8f", 0, 0.4835, 0.5933]], "relaxed_in": "r²SCAN", "starting_structure": "a calculated one from the Alexandria database"}, "values": {"is_altermagnet": false, "largest_spin_moment_within_a_sphere_μB": 1.04}, "ground_state": {"method": "r²SCAN", "program": "dft", "energy_above_hull_meV_per_atom": 53, "magnetic_order": "antiferromagnetic"}, "notes_on_the_results": {"notes": ["In the calculated order, spins are parallel out to 3.26 Å, and opposed in all of the Cr–Cr pairs at 4.69 Å and in all at 5.71 Å. The real crystal's pattern can be another.", "It isn't an altermagnet, since a translation takes one spin's atoms to the other's, which makes the two spins' bands the same at every k-point. None of the orders that were searched is one."]}}